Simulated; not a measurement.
{"formula": "VNiPt4", "space_group": "C2/m", "property": "electric field gradients and quadrupole couplings", "method": {"name": "r²SCAN", "program": "our DFT code", "known_error": "These runs use our DFT code's usual PAW data, as the ground state did."}, "notes": ["The gradients are for atoms at rest. Vzz is the tensor's principal value of largest size. A coupling is the size of eQVzz/h, for the isotope's tabulated quadrupole moment Q (Stone, IAEA, INDC(NDS)-0833, 2021). A site's number counts its element's sites in the structure's order.", "Spin–orbit coupling is left out, which can move the gradients at and beside Pt. In our tests it moved some heavy elements' by next to nothing, and Bi's in Bi₂Se₃ by over half.", "The gradients are those of the magnetic state, whose order, uneven filling of the orbitals or slight distortion can give a site a gradient or an asymmetry that the structure's symmetry forbids. Where it makes a site's atoms differ, the largest is given. An NQR line leaves out the hyperfine field of that order, which would split it.", "The remaining notes are on the crystal's structure and ground state.", "r²SCAN can give a metal moments that are too large, or that the real one lacks, and can choose the wrong order."], "caution": "Some of these results are doubtful; see the notes after them.", "structure": {"cell": {"a": 4.622, "b": 8.38, "c": 4.627, "beta": 107.88}, "sites": [["V", "2a", 0, 0, 0], ["Ni", "2d", 0, 0.5, 0.5], ["Pt", "4g", 0, 0.3399, 0], ["Pt", "4h", 0, 0.1588, 0.5]], "relaxed_in": "r²SCAN", "starting_structure": "a calculated one from the Alexandria database"}, "values": {"sites": {"V": {"Vzz_1e21_V_per_m2": 2.25, "asymmetry": 0.07, "isotope": "51V", "quadrupole_coupling_size_MHz": 2.83, "highest_NQR_line_MHz": 0.607}, "Ni": {"Vzz_1e21_V_per_m2": -1.67, "asymmetry": 0.44, "isotope": "61Ni", "quadrupole_coupling_size_MHz": 6.54, "highest_NQR_line_MHz": 3.38}, "Pt1": {"Vzz_1e21_V_per_m2": 6.56, "asymmetry": 0.48, "Vzz_axis": "at 36° to its shortest bond (to V)"}, "Pt2": {"Vzz_1e21_V_per_m2": 4.05, "asymmetry": 0.22, "Vzz_axis": "at 90° to its shortest bond (to Pt)"}}}, "ground_state": {"method": "r²SCAN", "program": "our DFT code", "energy_above_hull_meV_per_atom": 70, "magnetic_order": "ferromagnetic", "kind_of_order_is_decided_in_this_method": false}, "notes_on_the_results": {"notes": ["By Löwdin's projections in our DFT code, Pt1's d orbitals hold 8.98 electrons, and dxy + dx²−y² − (dxz + dyz)/2 − dz² is 0.00, with z along the axis of Vzz; Pt2's d orbitals hold 8.95 electrons, and dxy + dx²−y² − (dxz + dyz)/2 − dz² is 0.00, with z along the axis of Vzz. These counts move charge from anions to cations, so they compare only between sites with like neighbours, and to about 0.03 electron. A positive imbalance makes Vzz more positive, but uneven p orbitals, which aren't counted, often outweigh it.", "The gradient at Pt1 and Pt2 is what is left of large parts that cancel.", "The gradient at Ni is less sure than the known error says. In our repeats of gradients over 0.3 × 10²¹ V/m² that passed our other checks, our DFT code's and VASP's sizes differed by over a quarter at 17 of 48 sites of Ni, against 4% of the sites of most other elements.", "At V and Ni, a coarser mesh of k-points may change the gradient by up to a quarter, or by 0.04 × 10²¹ V/m² where it is small.", "We haven't compared a gradient at Pt1 and Pt2 with measurement, so the known error doesn't cover it.", "The remaining notes are on the crystal's structure and ground state.", "The crystal lies 70 meV per atom above another structure of this formula, one built by analogy with a form of NiPt₄Ga, in space group Cmmm.", "The magnetic order is undecided, since the lowest states are too close to rank with confidence."]}, "run_times": {"this_property": ["Our DFT code, r²SCAN single point with electric field gradients (6 atoms, 4,500 k-points, spin-polarised): 3.4 min on 16 vCPUs (Intel Xeon).", "Our DFT code, r²SCAN single point with electric field gradients on a coarser k-mesh as a check (6 atoms, 2,304 k-points, spin-polarised): 1.9 min on 16 vCPUs (Intel Xeon).", "Our DFT code, r²SCAN single point (6 atoms, 972 k-points, spin-polarised): 29 s on 16 vCPUs (AMD EPYC).", "Together these used 93 vCPU-minutes."]}}